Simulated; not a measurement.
{"formula": "Cs2RbCdF5", "space_group": "Immm", "property": "effective masses", "method": {"name": "r²SCAN without spin–orbit coupling or phonons, as the bare bands' conductivity masses, averaged over each edge's carriers at 300 K", "program": "The DFT code and BoltzTraP2 26.3.1", "known_error": "In our tests against HSE06 with spin–orbit coupling, r²SCAN's mean masses were 8% off for the electrons of 12 semiconductors and 13% off for the holes of nine, which were mostly too light."}, "notes": ["A carrier's mass is the harmonic mean over directions.", "The distance to the next band is the least at one k-point, among the states within 0.1 eV of the edge.", "Values are capped at 50 mₑ. A heavier mass is only rough, and the interpolation's noise can make it far too light.", "Coordinates of k are in the reciprocal axes of the conventional cell.", "The remaining notes are on the crystal's structure and ground state.", "The gap of a halide in r²SCAN is typically 25 to 35% too narrow, by our tests."], "caution": "Some of these results are doubtful; see the notes after them.", "values": {"electron_mass_mₑ": 0.49, "electron_masses_by_direction_mₑ": {"along a": 0.47, "along c": 0.49, "along b": 0.5}, "electron_density_of_states_mass_mₑ": 0.48, "effective_density_of_conduction_states_at_300_K_per_cm3": 8.4e+18, "conduction_bottom_at": "Γ", "distance_to_the_next_conduction_band_eV": 1.26, "hole_mass_mₑ": 2.0, "hole_masses_by_direction_mₑ": {"along a": 0.68, "along c": "over 50", "along b": "over 50"}, "hole_density_of_states_mass_mₑ": 9.3, "effective_density_of_valence_states_at_300_K_per_cm3": 7.1e+20, "valence_top_at": "zone-boundary point k = (0.5, 0.5, 0.5)", "distance_to_the_next_valence_band_eV": 0.08}, "structure": {"cell": {"a": 4.393, "b": 6.479, "c": 13.92}, "sites": [["Cs", "4i", 0, 0, 0.287], ["Rb", "2b", 0, 0.5, 0.5], ["Cd", "2d", 0.5, 0, 0.5], ["F", "2c", 0.5, 0.5, 0], ["F", "8l", 0, 0.2575, 0.1148]], "relaxed_in": "r²SCAN", "starting_structure": "a calculated one from the Alexandria database"}, "ground_state": {"method": "r²SCAN", "program": "dft", "energy_above_hull_meV_per_atom": 45, "magnetic_order": "none"}, "notes_on_the_results": {"notes": ["Holes, whose edge lies at the zone-boundary point k = (0.5, 0.5, 0.5): 0.68 mₑ along a, 150 along c and 280 along b, with a harmonic mean of 2.03. Their density-of-states mass, with all bands and valleys, is 9.28 mₑ. At the edge's own wavevector, the next band lies 0.24 eV lower. Among the states within 0.1 eV of the edge, that vertical distance falls to about 0.08 eV.", "HSE06 puts the valence top at zone-boundary point k = (0.5, 0, 0.5), so the holes' masses may differ from these."]}, "run_times": {"this_property": ["r²SCAN single point with band energies, 2 runs (9 atoms, 48 k-points): 4 s (bands at 1 k-point) and 26 s (bands at 65 k-points) on 4 vCPUs (Intel Xeon).", "r²SCAN single point with band energies, 4 runs (9 atoms, 48 k-points): from 10 s (bands at 212 k-points) to 26 s (bands at 320 k-points) on 16 vCPUs (Intel Xeon), summing to 61 s.", "BoltzTraP2, band interpolation and Boltzmann transport (9 atoms, 3 bands, 496 irreducible k-points): 7 s on 4 vCPUs (AMD EPYC).", "Together these used 19 vCPU-minutes."]}}